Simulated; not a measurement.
{"formula": "TiNbWAl", "space_group": "P4mm", "property": "relaxed structure and formation energy", "method": {"name": "r²SCAN", "program": "dft", "known_error": "On alloys and other crystals with few anions or none in our tests, it missed measured formation enthalpies by 0.05 eV per atom and volumes by 1.5% on average. Its competing phases and elements may have used any of our builds. Put on one zero, their energies agreed within 0.13 meV per atom in nine of ten, but about one magnetic run in fifty ended in another state."}, "notes": ["A learned potential took the relaxation's first steps, and DFT finished it. No distortion of lower symmetry was looked for, except any that an order of spins or orbitals brings, so the crystal may be unstable against one.", "The values with spin–orbit coupling rest on a further run, with no atom moved. All the others leave it out.", "The hull is built from a list of measured and predicted phases of these elements, in the same method. Most of those were relaxed by a learned potential and then loosely by DFT, which in a few left the potential's cell as it was.", "In our tests the cohesive energies of 22 transition metals missed by 0.4 eV per atom on average, and a compound carries its elements' errors in proportion.", "The states at the Fermi level are averaged over about 0.1 eV.", "The formation energy is relative to ω-Ti (lower in r²SCAN than its usual form), bcc Nb, bcc W and fcc Al.", "Our list of phases has no other structure of this formula, so none was compared."], "values": {"formation_energy_eV_per_atom": -0.247, "energy_above_hull_meV_per_atom": 43, "cohesive_energy_eV_per_atom": 5.92, "band_gap_eV": 0.0, "states_at_fermi_level_per_eV_per_atom": 0.53, "unenhanced_sommerfeld_coefficient_mJ_per_K2_per_mol_of_atoms": 1.25, "density_g_per_cm3": 8.87, "volume_Å3_per_atom": 16.46, "magnetic_order": "none", "formation_energy_with_spin_orbit_eV_per_atom": -0.238, "band_gap_with_spin_orbit_eV": 0.0, "states_at_fermi_level_with_spin_orbit_per_eV_per_atom": 0.47, "dimensions_of_bonding": 3, "is_polar": true, "nearest_neighbours_Å": {"Ti–W": 2.74, "Nb–W": 2.76, "Ti–Al": 2.8}, "neighbours": {"Ti": "4 W at 2.74 Å, 4 Al at 2.80 Å, 2 Nb at 2.95 and 3.18 Å and 4 Ti at 3.28 Å", "Nb": "4 W at 2.76 Å, 4 Al at 2.83 Å, 2 Ti at 2.95 and 3.18 Å and 4 Nb at 3.28 Å", "W": "4 Ti at 2.74 Å, 4 Nb at 2.76 Å, 2 Al at 3.02 and 3.12 Å and 4 W at 3.28 Å", "Al": "4 Ti at 2.80 Å, 4 Nb at 2.83 Å, 2 W at 3.02 and 3.12 Å and 4 Al at 3.28 Å"}, "lowest_mixture_of_other_formulas": [{"formula": "TiNbAl", "space_group": "P6_3/mmc", "share_of_atoms": 0.525, "formation_energy_eV_per_atom": -0.377, "structure_is_by_analogy": true}, {"formula": "TiW5", "space_group": "Cmmm", "share_of_atoms": 0.3, "formation_energy_eV_per_atom": -0.078, "structure_is_by_analogy": true}, {"formula": "TiNbAl2", "space_group": "P4/mmm", "share_of_atoms": 0.1, "formation_energy_eV_per_atom": -0.428, "structure_is_from": "Alexandria"}, {"formula": "Nb2Al", "space_group": "P4_2/mnm", "share_of_atoms": 0.075, "formation_energy_eV_per_atom": -0.349, "structure_is_from": "the Materials Project"}], "energy_above_that_mixture_meV_per_atom": 43}, "structure": {"cell": {"a": 3.276, "c": 6.135}, "sites": [["Ti", "1a", 0, 0, 0], ["Nb", "1a", 0, 0, 0.4811], ["W", "1b", 0.5, 0.5, 0.2371], ["Al", "1b", 0.5, 0.5, 0.7449]], "relaxed_in": "r²SCAN", "before_relaxation": {"source": "a calculated one from the Alexandria database", "space_group": "P4mm", "cell": {"a": 3.289, "c": 6.149}, "sites": [["Ti", "1a", 0, 0, 0], ["Nb", "1a", 0, 0, 0.4826], ["W", "1b", 0.5, 0.5, 0.2369], ["Al", "1b", 0.5, 0.5, 0.7459]]}}, "notes_on_the_results": {"notes": ["No lower state came from starting with parallel or opposed spins."]}, "run_times": {"relaxation_and_ground_state": ["The learned potential PET-MAD, first guess at the structure, which DFT may not use (4 atoms): 11 s on 4 vCPUs (Intel Xeon).", "r²SCAN single point, 10 runs: from 6 s (4 atoms, 486 k-points, light settings) to 19 s (8 atoms, 256 k-points, spin-polarised, light settings) on 4 vCPUs (AMD EPYC), summing to 1.8 min.", "r²SCAN relaxation (4 atoms, 576 k-points, 5 steps): 11 s on 4 vCPUs (AMD EPYC).", "r²SCAN relaxation (4 atoms, 3,150 k-points, 5 steps): 12 s on 16 vCPUs (AMD EPYC).", "r²SCAN single point with band energies (4 atoms, 648 k-points, bands at 288 k-points): 11 s on 4 vCPUs (AMD EPYC).", "r²SCAN single point with density of states (4 atoms, 2,250 k-points): 16 s on 4 vCPUs (AMD EPYC).", "r²SCAN+SOC single point with density of states (4 atoms, 2,250 k-points): 16 s on 16 vCPUs (AMD EPYC).", "Together these used 18 vCPU-minutes."]}}